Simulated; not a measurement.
{"title": "Zr dissolved in Hf", "series": ["Guests in Hf, on the host's site", "Zr in elemental metals, on the host's site"], "method": "Plane-wave PAW DFT in our DFT code, in a neutral periodic cell of the ideal crystal, of fixed size, at 0 K, with no zero-point energy or spin–orbit coupling. The learned potential PET-MAD-S 1.6 proposed starting structures, and gives none of the values. r²SCAN relaxed them with quicker settings: a 2×2×2 k-mesh, a smearing of 0.2 eV, coarser grids, larger cores for a host's late metals, and plane waves that fade out around 390 eV. r²SCAN's energies are single points at those structures, on a 5×5×5 mesh (interpolated from a coarser one) with that cutoff at 390 eV and a search for lower electronic and magnetic states, and are extrapolated from a smearing of 0.1 eV to none. PBEsol, RPBE and optB86b-vdW gave single points on the coarse mesh, with spin only where r²SCAN has moments and with those structures stretched to each one's own lattice, and take r²SCAN's correction for the mesh.", "definitions": "A solution energy is that of putting one guest atom in the crystal, and is positive where that costs energy. The guest comes from hexagonal close-packed Zr. A removed host atom joins the host. A relaxation volume is by how much the defect would swell the crystal at a fixed shape (which the bulk modulus also assumes), from the cell's pressure. The strain energy is roughly what that swelling would take off the solution energy, and hasn't been taken off. A route's highest saddle includes the making of any vacancy, and so is its activation energy in equilibrium, along its easiest direction. Routes and sites that aren't listed aren't compared, and may be lower.", "known_errors": "These solution energies haven't been checked against measurements. In metals, solutes' activation energies by vacancies were on average 6% off the measured ones, and their differences 74%. That misses our mark for the differences. In tests, a final mesh 1.6 times as dense moved 9 solution energies by 0.03 eV on average (0.9% of their size, and 0.06 eV at most). Cells of twice the size moved 15 solution energies by 0.05 eV on average (1.4% of their size, and 0.19 eV at most). VASP in our DFT code's place moved 9 solution energies by 0.01 eV on average (0.3% of their size, and 0.03 eV at most).", "host": {"name": "Hf", "structure": "hexagonal close-packed", "space_group": "P6_3/mmc (194)", "r²SCAN lattice constants, Å": [3.199, 3.199, 5.047], "r²SCAN bulk modulus, GPa": 110, "supercell": "96 sites, at least 12.79 Å from their images"}, "sites": {"on the Hf site": {"solution energy, eV": {"r²SCAN": 0.01, "PBEsol": 0.0, "RPBE": 0.0, "optB86b-vdW": 0.0}, "agreement": "r²SCAN, PBEsol, RPBE and optB86b-vdW put it from 0.00 to 0.01 eV.", "in r²SCAN": {"guest's nearest atoms' distances, Å": {"Hf": [3.14, 3.14, 3.14, 3.14, 3.14, 3.14, 3.21, 3.21, 3.21, 3.21, 3.21, 3.21]}, "guest's moment, μB": 0.0, "relaxation volume, Å³": 1.1, "those distances in the perfect crystal, Å": {"Hf": [3.13, 3.13, 3.13, 3.13, 3.13, 3.13, 3.2, 3.2, 3.2, 3.2, 3.2, 3.2]}, "guest's distance from the site, Å": 0.0, "largest move of a host atom, Å": 0.01, "strain energy of the fixed cell, eV": 0.0, "atoms around the guest (x y z from it, Å)": "Hf -1.60 -0.93 -2.53; Hf 0.00 1.85 -2.53; Hf -1.60 -0.93 2.54; Hf 1.61 -0.93 -2.53; Hf 0.00 1.85 2.54; Hf 1.61 -0.93 2.54; Hf 1.61 -2.78 0.00; Hf 3.21 0.00 0.00; Hf -1.61 -2.78 0.00; Hf -3.21 0.00 0.00; Hf -1.60 2.78 0.00; Hf 1.60 2.78 0.00"}}}, "compared": {"each route's highest saddle over the guest on its lowest site, eV": {"by vacancies": {"r²SCAN": 3.55, "PBEsol": 3.24, "RPBE": 3.2, "optB86b-vdW": 3.22}}}, "run_times": ["r²SCAN relaxation of the perfect supercell, in our DFT code (96 atoms): 105 s on 16 vCPUs (AMD EPYC).", "r²SCAN single points at the full cutoff, on the fine mesh with a search for lower electronic states, and on the coarse mesh, in our DFT code (96 atoms): 1,167 s on 32 vCPUs (AMD EPYC).", "single points in PBEsol, RPBE, optB86b-vdW, in our DFT code (96 atoms): 333 s on 8 vCPUs (AMD EPYC).", "relaxations of a reference crystal or molecule in each functional, in our DFT code, 4 runs (2 atoms): 6 to 14 s each on 8 vCPUs (AMD EPYC).", "a search for single sites' forms with the learned potential PET-MAD-S 1.6, which only proposes structures (96 atoms): 61 s on 4 vCPUs (AMD EPYC).", "r²SCAN relaxations of one site, in our DFT code (96 atoms): 154 s on 8 vCPUs (AMD EPYC 9755).", "r²SCAN single points at the full cutoff, on the fine mesh with a search for lower electronic states, and on the coarse mesh, in our DFT code (96 atoms): 48 s on one H100.", "single points in PBEsol, RPBE, optB86b-vdW, in our DFT code (96 atoms): 13 s on one H100."]}